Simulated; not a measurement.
{"formula": "SrCeI4", "space_group": "C2/c", "property": "plasma frequency and Fermi velocity", "method": {"name": "r²SCAN+U (U = 1 eV on Ce)", "program": "The DFT code and BoltzTraP2 26.3.1", "known_error": "In our tests on 28 metals, its plasma frequencies missed the measured ones by 13% in the median and were mostly too high, most of all in the magnets Fe and FeSn, at 1.7 and 2.6 times the measured."}, "notes": ["BoltzTraP2 interpolated the bands from 332 irreducible k-points. The sums over the Fermi surface are at 300 K, without spin–orbit coupling. The plasma frequency is Drude's, unscreened. All electrons are taken to have one mean free path λ, which isn't calculated. Correlations that make electrons heavier are left out.", "These figures depend on the U, and this method can leave a real Mott insulator metallic.", "These are the figures of the magnetic order that is given, and can change much with that order.", "Where Ce's 4f states lie at the Fermi level, their correlation can make the real velocity and plasma frequency far lower.", "The remaining notes are on the crystal's structure and ground state.", "r²SCAN+U can choose the wrong magnetic order, or give one to a crystal that really has none."], "caution": "Some of these results are doubtful; see the notes after them.", "values": {"plasma_frequency_eV": 0.45, "rms_fermi_velocity_1e5_m_per_s": 0.78, "resistivity_times_mean_free_path_1e-16_ohm_m2": 271, "lowest_plasma_frequency_eV": 0.03, "highest_plasma_frequency_eV": 0.78, "resistivity_times_mean_free_path_along_best_axis_1e-16_ohm_m2": 91.6, "resistivity_times_mean_free_path_along_worst_axis_1e-16_ohm_m2": null}, "structure": {"cell": {"a": 10.352, "b": 15.007, "c": 7.533, "beta": 124.67}, "sites": [["Sr", "4e", 0, 0.1356, 0.25], ["Ce", "4e", 0, 0.5012, 0.25], ["I", "8f", 0.1233, 0.3223, 0.5884], ["I", "8f", 0.1943, 0.0614, 0.7611]], "relaxed_in": "r²SCAN+U (U = 1 eV on Ce)", "starting_structure": "a measured one from the Crystallography Open Database"}, "ground_state": {"method": "r²SCAN+U", "program": "dft", "energy_above_hull_meV_per_atom": 0, "magnetic_order": "antiferromagnetic", "kind_of_order_is_decided_in_this_method": false}, "notes_on_the_results": {"notes": ["The plasma frequency is 0.78 eV along c, 0.04 normal to the bc plane and 0.03 along b, with a root mean square of 0.45. On their own k-mesh, these sums have 0.51 states per eV and atom at the Fermi level.", "The resistivity times λ is 91.6 × 10⁻¹⁶ Ω m² along c, 9900 normal to the bc plane and 17000 along b, with a harmonic mean of 271. A product of over 999 isn't given as a value, since it is only rough, and the k-mesh's noise can make it far too low.", "A plasma frequency under 0.2 eV may be mostly the k-mesh's noise.", "The remaining notes are on the crystal's structure and ground state.", "The magnetic order is undecided, since the lowest states are too close to rank with confidence.", "An order of the f orbitals shifts atoms by up to 0.01 Å, which is averaged out in the structure that is given.", "The crystal comes out as a metal with its U, which suits insulators: a U favours moments, and an order of charges or orbitals that would open a gap can be missed."]}, "run_times": {"this_property": ["r²SCAN+U single point with band energies, 5 runs (24 atoms, 120 k-points, spin-polarised): from 15 min (bands at 46 k-points) to 22 min (bands at 332 k-points) on 16 vCPUs (AMD EPYC), summing to 98 min.", "BoltzTraP2, band interpolation and Boltzmann transport, 3 runs (24 atoms, 6 bands): from 2 s (46 irreducible k-points) to 3 s (332 irreducible k-points) on 4 vCPUs, summing to 7 s.", "Together these used 26 vCPU-hours."]}}